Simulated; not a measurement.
{"formula": "ZnGa2O4", "space_group": "Fd-3m", "property": "relaxed structure and ground state", "method": {"name": "rVV10", "program": "VASP 6.6.1", "in_general": "The crystal is relaxed with density functional theory in VASP, a plane-wave PAW code, using rVV10, a nonlocal van der Waals functional, with spin. DFT starts from a learned potential's guess (PET-MAD or PET-OMat) where that lies near the starting structure, and from the starting structure too where the guess goes far. A few collinear magnetic orders are tried wherever a moment survives, and the relaxation keeps the starting symmetry unless such an order lowers it. All this is at 0 K, for perfectly ordered crystals, without zero-point energy, spin–orbit coupling or a Hubbard U. VASP gives the energies, forces and stresses, and our own optimiser moves the atoms and the cell, with the stress corrected for the finite cutoff."}, "values": {"volume_Å3_per_atom": 10.92, "density_g_per_cm3": 5.84, "formation_energy_eV_per_atom": -1.892, "band_gap_eV": 2.06, "least_direct_gap_eV": 2.25, "magnetic_order": "none"}, "structure": {"origin_choice": 2, "cell": {"a": 8.489}, "sites": [["Zn", "8a", 0.125, 0.125, 0.125], ["Ga", "16d", 0.5, 0.5, 0.5], ["O", "32e", 0.2614, 0.2614, 0.2614]], "relaxed_in": "rVV10", "starting_structure": "a calculated one from the Materials Project", "before_relaxation": {"space_group": "Fd-3m", "origin_choice": 2, "cell": {"a": 8.342}, "sites": [["Zn", "8a", 0.125, 0.125, 0.125], ["Ga", "16d", 0.5, 0.5, 0.5], ["O", "32e", 0.2615, 0.2615, 0.2615]]}}, "notes_on_the_results": {"notes": ["Relaxed ZnGa₂O₄: space group Fd-3m, 14 atoms in the primitive cell, 10.92 Å³ per atom, 5.84 g/cm³", "Neighbours: Zn has 4 O at 2.01 Å [ZnO₄ tetrahedron]. Ga has 6 O at 2.03 Å [GaO₆ octahedron, angles 84 to 96°]. O has 1 Zn at 2.01 Å and 3 Ga at 2.03 Å. The shortest Ga–Ga distance is 3.00 Å, Zn–Ga 3.52 Å and Zn–Zn 3.68 Å.", "Formation energy: −1.892 eV per atom, from hcp Zn (space group P6_3/mmc), α-Ga (space group Cmce) and O₂ molecules.", "Magnetism: no moments survive from a start with parallel spins.", "Band gap (rVV10): 2.06 eV, indirect, from a point near k = (0.56, 0.56, 0) to Γ. The least direct gap is 2.25 eV, at Γ. Here k is in the reciprocal axes of the conventional cell."]}, "run_times": {"this_calculation": ["VASP, rVV10 single point, 2 runs (14 atoms): 31 s (3×3×3 k-mesh, spin-polarised, light settings) and 57 s (5×5×5 k-mesh) on 16 vCPUs (AMD EPYC).", "The learned potential PET-OMat, finite-difference Hessian to precondition DFT's relaxation (14 atoms): 9 s on 4 vCPUs (AMD EPYC).", "VASP, rVV10 relaxation (14 atoms, 3×3×3 k-mesh, 3 steps): 2.0 min on 16 vCPUs (AMD EPYC).", "VASP, rVV10 single point with band energies (14 atoms, 4×4×4 k-mesh, bands at 42 k-points): 88 s on 16 vCPUs (AMD EPYC).", "Together these used 80 vCPU-minutes."]}}